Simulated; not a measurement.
{"formula": "Bi2CrO6", "space_group": "Aea2", "property": "piezoelectric response", "method": {"name": "r²SCAN, from the Berry phases and stresses of strained cells, the Born charges and the vibrations at Γ, at 0 K", "program": "dft", "known_error": "In our tests of r²SCAN on three crystals like wurtzite, d₃₃ was 2 to 20% from the measured one, and a soft crystal's coefficients, or those whose electrons' and atoms' parts largely cancel, can be much further off."}, "notes": ["The coefficients are the independent ones of one domain, in Voigt's notation, with x along a and y in the plane of a and b. e is for a held strain, and d for a free crystal. Both change sign in the inverted crystal.", "The values leave out spin–orbit coupling.", "The remaining notes are on the crystal's structure and ground state.", "The gap in r²SCAN is typically 20 to 30% too narrow, by our tests."], "caution": "Some of these results are doubtful; see the notes after them.", "values": {"largest_longitudinal_e_C_per_m2": 7.07, "largest_longitudinal_d_pC_per_N": null, "largest_shear_d_pC_per_N": null, "size_of_hydrostatic_d_pC_per_N": null, "largest_longitudinal_g_mV_m_per_N": 80.3, "largest_thickness_coupling_k2_percent": 52.4, "largest_shear_thickness_coupling_k2_percent": 26.4, "largest_clamped_film_e31f_C_per_m2": 8.51, "largest_harvesting_figure_GPa": null, "e_C_per_m2": {"e15": -2.76, "e24": -0.1, "e31": -6.82, "e32": -3.99, "e33": -6.77}, "d_pC_per_N": null, "elastic_constants_GPa": {"C11": 55.0, "C12": 15.3, "C13": -22.2, "C22": 123, "C23": 23.2, "C33": 88.8, "C44": 38.7, "C55": 24.1, "C66": 42.9}}, "structure": {"cell": {"a": 5.766, "b": 15.079, "c": 5.73}, "sites": [["Bi", "8b", 0.0161, 0.1693, 0], ["Cr", "4a", 0, 0, 0.5092], ["O", "8b", 0.1426, 0.0769, 0.6622], ["O", "8b", 0.1708, 0.4399, 0.8475], ["O", "8b", 0.2296, 0.248, 0.2776]], "relaxed_in": "r²SCAN", "starting_structure": "a guess, made by putting other elements into another crystal's structure, and relaxing or resizing it with learned potentials"}, "ground_state": {"method": "r²SCAN", "program": "dft", "energy_above_hull_meV_per_atom": 24, "magnetic_order": "none"}, "notes_on_the_results": {"notes": ["Strain coefficients, for a free crystal, as calculated but too unsure to count: d₁₅ = −114, d₂₄ = −2.5, d₃₁ = −178, d₃₂ = 13.0 and d₃₃ = −124 pC/N.", "The longitudinal e is largest in size along (x, y, z) = (0.51, 0.00, 0.86), at −7.07 C/m². Of that, +0.07 comes from the electrons with the atoms held, and −7.14 from the atoms' shifts.", "A plate's most nearly longitudinal thickness vibration has a coupling k² of up to 52.4%, with the plate's normal along (x, y, z) = (0.70, 0.00, 0.71). Along it, the static permittivity with the cell held is 89.5, and the stiffness against stretching is 49 GPa. A shear thickness vibration's k² is up to 26.4%, with the normal along a. Its motion is along (x, y, z) = (0.00, 0.00, 1.00), with an e of 2.76 C/m² in size and a stiffness at zero field of 24.1 GPa. The static permittivity along that normal is 99.5.", "In a film that its substrate holds in the plane, the transverse coefficient e₃₁,f, which is the charge on its faces for a stretch in the plane, is up to 8.51 C/m² in size, with the film's normal along c. With that normal, e₃₁,f is −8.51 C/m² for a stretch along (x, y, z) = (1.00, 0.00, 0.00), against −2.22 for one across that. Of the −8.51, +0.03 comes from the electrons with the atoms held, and −8.54 from the atoms' shifts, to which the vibration at 39 cm⁻¹ (76% Bi and 23% O, by kinetic energy) gives −5.07. Its square over the permittivity is too unsure to count as a result, since a small error in the forces would change that by more than a quarter.", "The strain coefficients d are too unsure to count one by one, since together they would change by more than a quarter with C₁₁, C₂₂, … C₆₆ each 1 GPa stiffer and the vibrations stiffer by their likely error. Most of that change comes from the vibrations, the lowest of which is at 39 cm⁻¹. So stiffened, the largest longitudinal d would be 87.1 pC/N and the largest shear coefficient would be 97.8 pC/N. A plate's largest voltage coefficient g is less sensitive, and is 80.3 mV m/N in size, with the field along (x, y, z) = (0.83, 0.00, 0.56). The hydrostatic coefficient is too unsure to count as a result, since a small error in the forces would change it by more than a quarter. The least principal strain coefficient for a field along the polar axis is too unsure to count as a result, since a small error in the forces would change it by more than a quarter.", "Those oversensitive figures came out as follows: e₃₁,f²/ε 59.2 GPa, the largest longitudinal d 148.2 pC/N, the largest shear coefficient 190.5 pC/N, the hydrostatic coefficient 288.5 pC/N and the least principal strain coefficient −13.0 pC/N."]}, "run_times": {"this_property": ["r²SCAN DFPT Γ-point phonons, permittivity and Born charges with their ground state (18 atoms, 75 k-points, further k-points of its own for the field's response): 87 s on 16 vCPUs (Intel Xeon).", "r²SCAN DFPT Γ-point phonons with their ground state (18 atoms, 240 k-points): 3.0 min on 16 vCPUs (Intel Xeon).", "r²SCAN single point with Berry-phase polarisation (18 atoms, 6×6×6 k-mesh): 72 s on 4 vCPUs (Intel Xeon).", "r²SCAN single point with Berry-phase polarisation, 6 runs (18 atoms, 6×6×6 k-mesh): 27 to 33 s each on 16 vCPUs (Intel Xeon), summing to 2.9 min.", "Together these used 2.1 vCPU-hours."]}}